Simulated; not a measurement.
{"formula": "W2MoSe4S2", "space_group": "P3m1", "property": "lattice thermal conductivity", "of": {"temperature_K": 300}, "method": {"name": "harmonic phonons by finite displacements in r²SCAN+rVV10", "program": "Our DFT code for the forces and phonopy 4.13 for the interpolation, with our own scripts for the force constants and sums", "known_error": "In our tests of r²SCAN, 11 of 136 crystals with a measured structure had an imaginary mode, and in 7 crystals whose lowest mode was at 20i to 73i cm⁻¹, VASP's lay within 9 cm⁻¹ of it."}, "notes": ["The values leave out spin–orbit coupling.", "The remaining notes are on the crystal's structure and ground state.", "With spin–orbit coupling a gap in r²SCAN+rVV10 is usually too narrow, so it needn't be nearer the real one than the gap without."], "caution": "Some of these results are doubtful; see the notes after them.", "values": {"conductivity_W_per_m_K": null}, "structure": {"cell": {"a": 3.254, "c": 19.984}, "sites": [["W", "1a", 0, 0, 0], ["W", "1b", "1/3", "2/3", 0.32], ["Mo", "1a", 0, 0, 0.6505], ["Se", "1a", 0, 0, 0.2358], ["Se", "1a", 0, 0, 0.4042], ["Se", "1b", "1/3", "2/3", 0.5667], ["Se", "1b", "1/3", "2/3", 0.7344], ["S", "1b", "1/3", "2/3", 0.0768], ["S", "1b", "1/3", "2/3", 0.9232]], "relaxed_in": "r²SCAN+rVV10", "starting_structure": "a calculated one from the Alexandria database"}, "ground_state": {"method": "r²SCAN+rVV10", "program": "our DFT code", "energy_above_hull_meV_per_atom": 21, "magnetic_order": "none"}, "notes_on_the_results": {"notes": ["No conductivity was calculated, since the Boltzmann equation needs every phonon to be real.", "There are imaginary modes at 1 of the 4 wavevectors that were calculated. The lowest calculated mode is 9i cm⁻¹ at A. It has 41% of its kinetic energy on W, 35% on Se and 14% on Mo, and moves the atoms mostly perpendicular to c. So the crystal would probably distort at 0 K, unless zero-point motion prevents it. Heat can make such a structure stable, which harmonic phonons can't show.", "The remaining notes are on the crystal's structure and ground state.", "At its size, the gap in r²SCAN+rVV10 is typically 20 to 40% too narrow, by our tests, and can be under half the real one."]}, "run_times": {"this_property": ["Our DFT code, r²SCAN+rVV10 single point, 64 runs: from 31 s (9 atoms, 648 k-points) to 1.7 min (18 atoms, 324 k-points) on 16 vCPUs (AMD EPYC), summing to 62 min.", "Our DFT code, r²SCAN DFPT permittivity and Born charges with their ground state (9 atoms, 144 k-points, further k-points of its own for the field's response): 29 s on 16 vCPUs (AMD EPYC).", "phonopy, phonon spectrum and thermal properties from given force constants (9 atoms): 3 s on 4 vCPUs (AMD EPYC).", "phonopy, phonon density of states from given force constants (9 atoms): 2 s on 4 vCPUs (AMD EPYC).", "Together these used 17 vCPU-hours."]}}